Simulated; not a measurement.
{"formula": "Fe7Ti5O18", "space_group": "P1", "property": "electric field gradients and quadrupole couplings", "method": {"name": "r²SCAN+U (U = 2.5 eV on Fe and 1.4 eV on Ti)", "program": "dft", "known_error": "In our tests on 74 crystals, none a known magnet or with a U, 83 quadrupole couplings lay typically 10% from the measured ones, but small ones can be far off, and in four salts with nearly degenerate d orbitals Fe's Mössbauer splittings were mostly 1.6 to 3 times too large."}, "notes": ["The gradients are for atoms at rest. Vzz is the tensor's principal value of largest size. A coupling is the size of eQVzz/h, for the isotope's tabulated quadrupole moment Q (Stone, IAEA, INDC(NDS)-0833, 2021). A site's number counts its element's sites in the structure's order.", "The gradients are those of the magnetic state, whose order, uneven filling of the orbitals or slight distortion can give a site a gradient or an asymmetry that the structure's symmetry forbids. Where it makes a site's atoms differ, the largest is given. An NQR line leaves out the hyperfine field of that order, which would split it.", "The remaining notes are on the crystal's structure and ground state.", "In our tests on oxides, the gap in r²SCAN with a U missed measured ones by 0.5 eV on average, and was about as often too wide as too narrow.", "r²SCAN+U can choose the wrong magnetic order, or give one to a crystal that really has none."], "caution": "Some of these results are doubtful; see the notes after them.", "values": {"sites": {"Fe1": {"Vzz_1e21_V_per_m2": 3.83, "asymmetry": 0.24}, "Fe2": {"Vzz_1e21_V_per_m2": 15.4, "asymmetry": 0.08}, "Fe3": {"Vzz_1e21_V_per_m2": 17.8, "asymmetry": 0.23}, "Fe4": {"Vzz_1e21_V_per_m2": 17.9, "asymmetry": 0.08}, "Fe5": {"Vzz_1e21_V_per_m2": 1.65, "asymmetry": 0.36}, "Fe6": {"Vzz_1e21_V_per_m2": 15.2, "asymmetry": 0.16}, "Fe7": {"Vzz_1e21_V_per_m2": 17.7, "asymmetry": 0.13}, "Ti1": {"Vzz_1e21_V_per_m2": 3.12, "asymmetry": 0.58, "Vzz_axis": "at 38° to its shortest bond (to O)", "isotope": "49Ti", "quadrupole_coupling_size_MHz": 18.6, "highest_NQR_line_MHz": 3.85}, "Ti2": {"Vzz_1e21_V_per_m2": 3.89, "asymmetry": 0.4, "Vzz_axis": "at 74° to its shortest bond (to O)", "isotope": "49Ti", "quadrupole_coupling_size_MHz": 23.2, "highest_NQR_line_MHz": 4.89}, "Ti3": {"Vzz_1e21_V_per_m2": 3.58, "asymmetry": 0.54, "Vzz_axis": "at 76° to its shortest bond (to O)", "isotope": "49Ti", "quadrupole_coupling_size_MHz": 21.4, "highest_NQR_line_MHz": 4.44}, "Ti4": {"Vzz_1e21_V_per_m2": 2.81, "asymmetry": 0.57, "Vzz_axis": "at 68° to its shortest bond (to O)", "isotope": "49Ti", "quadrupole_coupling_size_MHz": 16.8, "highest_NQR_line_MHz": 3.47}, "Ti5": {"Vzz_1e21_V_per_m2": 2.69, "asymmetry": 0.48, "Vzz_axis": "at 53° to its shortest bond (to O)", "isotope": "49Ti", "quadrupole_coupling_size_MHz": 16.0, "highest_NQR_line_MHz": 3.35}, "O1": {"Vzz_1e21_V_per_m2": -2.72, "asymmetry": 0.43, "isotope": "17O", "quadrupole_coupling_size_MHz": 1.68, "highest_NQR_line_MHz": 0.488}, "O2": {"Vzz_1e21_V_per_m2": -2.47, "asymmetry": 0.42, "isotope": "17O", "quadrupole_coupling_size_MHz": 1.53, "highest_NQR_line_MHz": 0.445}, "O3": {"Vzz_1e21_V_per_m2": -2.44, "asymmetry": 0.66, "isotope": "17O", "quadrupole_coupling_size_MHz": 1.51, "highest_NQR_line_MHz": 0.423}, "O4": {"Vzz_1e21_V_per_m2": -3.84, "asymmetry": 0.76, "isotope": "17O", "quadrupole_coupling_size_MHz": 2.38, "highest_NQR_line_MHz": 0.655}, "O5": {"Vzz_1e21_V_per_m2": -2.41, "asymmetry": 0.89, "isotope": "17O", "quadrupole_coupling_size_MHz": 1.49, "highest_NQR_line_MHz": 0.401}, "O6": {"Vzz_1e21_V_per_m2": -3.36, "asymmetry": 0.51, "isotope": "17O", "quadrupole_coupling_size_MHz": 2.08, "highest_NQR_line_MHz": 0.597}, "O7": {"Vzz_1e21_V_per_m2": -2.44, "asymmetry": 0.8, "isotope": "17O", "quadrupole_coupling_size_MHz": 1.51, "highest_NQR_line_MHz": 0.413}, "O8": {"Vzz_1e21_V_per_m2": -2.94, "asymmetry": 0.64, "isotope": "17O", "quadrupole_coupling_size_MHz": 1.82, "highest_NQR_line_MHz": 0.511}, "O9": {"Vzz_1e21_V_per_m2": -2.6, "asymmetry": 0.61, "isotope": "17O", "quadrupole_coupling_size_MHz": 1.61, "highest_NQR_line_MHz": 0.454}, "O10": {"Vzz_1e21_V_per_m2": 2.94, "asymmetry": 0.95, "isotope": "17O", "quadrupole_coupling_size_MHz": 1.82, "highest_NQR_line_MHz": 0.486}, "O11": {"Vzz_1e21_V_per_m2": -2.73, "asymmetry": 0.71, "isotope": "17O", "quadrupole_coupling_size_MHz": 1.69, "highest_NQR_line_MHz": 0.469}, "O12": {"Vzz_1e21_V_per_m2": 3.06, "asymmetry": 0.94, "isotope": "17O", "quadrupole_coupling_size_MHz": 1.9, "highest_NQR_line_MHz": 0.507}, "O13": {"Vzz_1e21_V_per_m2": -2.56, "asymmetry": 0.38, "isotope": "17O", "quadrupole_coupling_size_MHz": 1.58, "highest_NQR_line_MHz": 0.462}, "O14": {"Vzz_1e21_V_per_m2": -2.69, "asymmetry": 0.49, "isotope": "17O", "quadrupole_coupling_size_MHz": 1.67, "highest_NQR_line_MHz": 0.479}, "O15": {"Vzz_1e21_V_per_m2": -2.93, "asymmetry": 0.66, "isotope": "17O", "quadrupole_coupling_size_MHz": 1.82, "highest_NQR_line_MHz": 0.508}, "O16": {"Vzz_1e21_V_per_m2": -2.34, "asymmetry": 0.71, "isotope": "17O", "quadrupole_coupling_size_MHz": 1.45, "highest_NQR_line_MHz": 0.403}, "O17": {"Vzz_1e21_V_per_m2": -3.65, "asymmetry": 0.51, "isotope": "17O", "quadrupole_coupling_size_MHz": 2.26, "highest_NQR_line_MHz": 0.649}, "O18": {"Vzz_1e21_V_per_m2": -2.59, "asymmetry": 0.73, "isotope": "17O", "quadrupole_coupling_size_MHz": 1.61, "highest_NQR_line_MHz": 0.444}}}, "structure": {"cell": {"a": 5.544, "b": 7.494, "c": 8.835, "alpha": 112.75, "beta": 105.99, "gamma": 96.18}, "sites": [["Fe", "1a", 0, 0, 0], ["Fe", "1a", -0.0015, 0.5089, 0.0079], ["Fe", "1a", 0.2341, 0.8812, 0.3364], ["Fe", "1a", 0.3256, 0.833, 0.6626], ["Fe", "1a", 0.5762, 0.2083, 0.0042], ["Fe", "1a", 0.6563, 0.1744, 0.3355], ["Fe", "1a", 0.9024, 0.5516, 0.6688], ["Ti", "1a", 0.2337, 0.3718, 0.3346], ["Ti", "1a", 0.3235, 0.3404, 0.673], ["Ti", "1a", 0.5821, 0.7189, 0.0042], ["Ti", "1a", 0.6517, 0.6736, 0.3346], ["Ti", "1a", 0.9083, 0.0499, 0.6703], ["O", "1a", -0.0145, 0.3146, 0.1146], ["O", "1a", 0.0065, 0.3274, 0.7558], ["O", "1a", 0.0247, 0.3436, 0.46], ["O", "1a", 0.2208, 0.0431, 0.8725], ["O", "1a", 0.2103, 0.0631, 0.5786], ["O", "1a", 0.2525, 0.0857, 0.2309], ["O", "1a", 0.3331, 0.6388, 0.7851], ["O", "1a", 0.3482, 0.6535, 0.428], ["O", "1a", 0.3783, 0.6852, 0.1357], ["O", "1a", 0.5487, 0.3905, 0.232], ["O", "1a", 0.5215, 0.374, 0.5417], ["O", "1a", 0.5628, 0.3994, 0.8952], ["O", "1a", 0.6548, 0.9749, 0.4516], ["O", "1a", 0.6765, 0.9967, 0.0911], ["O", "1a", 0.7055, 0.0195, 0.8024], ["O", "1a", 0.8684, 0.7141, 0.2156], ["O", "1a", 0.8852, 0.7145, 0.9168], ["O", "1a", 0.8978, 0.7432, 0.559]], "relaxed_in": "r²SCAN+U (U = 2.5 eV on Fe and 1.4 eV on Ti)", "starting_structure": "a calculated one from the Materials Project"}, "ground_state": {"method": "r²SCAN+U", "program": "dft", "energy_above_hull_meV_per_atom": 11, "magnetic_order": "ferrimagnetic"}, "notes_on_the_results": {"notes": ["Where the asymmetry is near 1, Vzz's sign and axis say little.", "The remaining notes are on the crystal's structure and ground state.", "The electrons with a U may settle in several states, and this is the lowest that a search found in this cell."]}, "run_times": {"this_property": ["r²SCAN+U single point with electric field gradients (30 atoms, 140 k-points, spin-polarised): 3.2 min on 16 vCPUs (AMD EPYC)."]}}